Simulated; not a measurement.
{"formula": "Sn3F8", "space_group": "P2_1/c", "property": "Seebeck coefficient against doping and temperature", "of": {"carriers": "electrons"}, "method": {"name": "Boltzmann equation at a constant relaxation time, on HSE06's bands with spin–orbit coupling, as our own script fitted them to its levels and r²SCAN's", "program": "The DFT code and BoltzTraP2 26.3.1", "known_error": "In our only tests with gaps over 1 eV in r²SCAN, on three oxides and TiCoSb, whose gaps reach 2.2 eV, it fell short of all 14 measured coefficients, typically by a third. Our checks add no k-points between the lines that a note describes, so a value can occasionally be off by several times what they show, above all where many bands cross near an edge, as in a supercell."}, "notes": ["Each mass is that of one parabolic band with as many electrons and the same conductivity or Seebeck coefficient.", "The values without an axis are for grains of all orientations side by side. In so low a symmetry the axes are the conductivity's principal ones, which are found anew at each doping and temperature.", "While one sign of carrier conducts, the coefficient depends on how the relaxation time changes with energy, and not on its length. The second set of values has scattering in proportion to the density of states, which in doped crystals missed measurements by more, nearly always falling short, and sometimes had the wrong sign.", "Doping only moves the Fermi level in the static crystal's bands, which is crude at 10²¹ per cm³. Phonon drag and polarons are left out, and whether the crystal can be so doped or so heated isn't calculated.", "The remaining notes are on the crystal's structure and ground state.", "The gap of a halide in r²SCAN+rVV10 is typically 25 to 35% too narrow, by our tests."], "values": {"net_doping_per_cm3": [1e+18, 1e+19, 1e+20, 1e+21], "seebeck_coefficient_microvolt_per_K": {"300 K": [-530, -335, -165, -61], "600 K": [-650, -453, -263, -102], "900 K": [-706, -508, -312, -129]}, "seebeck_coefficient_with_scattering_by_density_of_states_microvolt_per_K": {"300 K": [-461, -265, -90, -37], "600 K": [-563, -366, -179, -67], "900 K": [-632, -434, -243, -95]}, "seebeck_coefficient_by_axis_microvolt_per_K": {"best conducting": {"300 K": [-535, -340, -172, -68], "600 K": [-661, -463, -273, -107], "900 K": [-713, -515, -319, -131]}, "second": {"300 K": [-528, -332, -162, -54], "600 K": [-645, -447, -258, -98], "900 K": [-702, -504, -309, -130]}, "third": {"300 K": [-523, -328, -155, -50], "600 K": [-634, -437, -247, -92], "900 K": [-692, -494, -299, -123]}}, "conductivity_over_relaxation_time_1e18_per_ohm_m_s": {"300 K": [0.038, 0.38, 3.6, 29], "600 K": [0.033, 0.33, 3.2, 27], "900 K": [0.029, 0.29, 2.9, 25]}, "conductivity_over_relaxation_time_by_axis_1e18_per_ohm_m_s": {"best conducting": {"300 K": [0.054, 0.54, 5.3, 49], "600 K": [0.051, 0.51, 5.0, 46], "900 K": [0.047, 0.47, 4.6, 42]}, "second": {"300 K": [0.03, 0.3, 2.9, 21], "600 K": [0.026, 0.25, 2.5, 20], "900 K": [0.022, 0.22, 2.2, 18]}, "third": {"300 K": [0.029, 0.29, 2.7, 18], "600 K": [0.023, 0.23, 2.2, 16], "900 K": [0.019, 0.19, 1.9, 15]}}, "fermi_level_above_the_conduction_band_bottom_eV": {"300 K": [-0.09, -0.03, 0.05, 0.19], "600 K": [-0.25, -0.13, 0.0, 0.18], "900 K": [-0.44, -0.26, -0.07, 0.16]}, "conductivity_mass_in_electron_masses": {"300 K": [0.75, 0.75, 0.78, 0.96], "600 K": [0.85, 0.85, 0.87, 1.0], "900 K": [0.96, 0.96, 0.98, 1.1]}, "seebeck_mass_in_electron_masses": {"300 K": [1.3, 1.3, 1.5, 2.1], "600 K": [1.7, 1.7, 1.8, 1.8], "900 K": [1.7, 1.7, 1.7, 1.7]}, "highest_power_factor_over_relaxation_time_1e10_W_per_m_K2_s": {"300 K": 13, "600 K": 33, "900 K": 45}, "doping_at_that_power_factor_per_cm3": {"300 K": 5e+20, "600 K": 5e+20, "900 K": 6e+20}, "seebeck_coefficient_at_that_power_factor_microvolt_per_K": {"300 K": -94, "600 K": -148, "900 K": -170}, "with_a_coefficient_of_at_least_100_microvolt_per_K": {"highest_power_factor_over_relaxation_time_1e10_W_per_m_K2_s": {"300 K": 13}, "doping_at_that_power_factor_per_cm3": {"300 K": 4e+20}, "seebeck_coefficient_at_that_power_factor_microvolt_per_K": {"300 K": -100}}, "gap_of_these_bands_eV": 4.49}, "structure": {"cell": {"a": 5.044, "b": 5.278, "c": 13.371, "beta": 112.07}, "sites": [["Sn", "2a", 0, 0, 0], ["Sn", "4e", 0.3165, 0.0501, 0.3326], ["F", "4e", 0.086, 0.1115, 0.753], ["F", "4e", 0.1114, 0.1813, 0.4458], ["F", "4e", 0.2696, 0.6917, 0.4551], ["F", "4e", 0.3052, 0.0408, 0.1441]], "relaxed_in": "r²SCAN+rVV10", "starting_structure": "a calculated one from the Materials Project"}, "ground_state": {"method": "r²SCAN+rVV10", "program": "dft", "energy_above_hull_meV_per_atom": 0, "magnetic_order": "none"}, "notes_on_the_results": {"notes": ["The bands are r²SCAN's, corrected by a fit to HSE06's own levels at 38 k-points. Near the edges the fit misses a point that is left out of it by about 1 meV, on average.", "The bands have a gap of 4.49 eV, against a gap of 3.79 eV in r²SCAN with spin–orbit coupling.", "The sums count the calculated bands' states within 1.2 eV of the band edges, with BoltzTraP2's limit on the Fermi function's argument (fd._FD_XMAX) set to 60. For the second set, our script finds the mean squared velocity at each energy in bins of 0.005 meV, on up to eight randomly shifted k-meshes.", "BoltzTraP2 interpolated the bands from 2,590 k-points that symmetry leaves distinct, and misses further points near the edges by about 1 meV. The crystal's lattice planes lie up to 12.4 Å apart, so each k-point near a band edge was put on a line of 16 across the zone, at right angles to those planes. As a check, the sums were repeated with lines of half as many, and with a Fourier series that is smoother from one line to the next, each time with other random shifts. That changes the given tables of Seebeck coefficients and conductivities by 3% or less, with a coefficient's size taken as at least 86 μV/K and at most 500.", "The highest power factor is sought among the dopings of 10¹⁷ to 10²¹ per cm³ that give the coefficient the carriers' own sign, and leave the Fermi level within 0.5 eV of the gap. At 300 K its coefficient is under 100 μV/K in size, so the carriers' own conduction of heat would leave a poor thermoelectric."]}, "run_times": {"this_property": ["r²SCAN single point (22 atoms, 32 k-points): 10 s on 4 vCPUs (AMD EPYC).", "r²SCAN single point (22 atoms, 120 k-points): 9 s on 16 vCPUs (AMD EPYC).", "r²SCAN single point with band energies, 2 runs (22 atoms, 32 k-points): 7 s (bands at 31 k-points) and 12 s (bands at 90 k-points) on 16 vCPUs (AMD EPYC).", "r²SCAN+SOC single point with band energies, 8 runs (22 atoms, 32 k-points): from 16 s (bands at 5 k-points) to 53 s (bands at 66 k-points) on 16 vCPUs (AMD EPYC), summing to 4.3 min.", "Gaussian-process model of a hybrid's correction to the bands, 3 runs: 2 s each on 4 vCPUs (AMD EPYC), summing to 6 s.", "HSE06+SOC single point with band energies, 5 runs (22 atoms, 18 k-points, bands at 6 k-points, light settings): 76 s to 1.7 min each on 32 vCPUs (AMD EPYC), summing to 6.9 min.", "r²SCAN+SOC single point with band energies, 29 runs (22 atoms, 32 k-points): from 37 s to 5.0 min (both of those: bands at 80 k-points) on 16 vCPUs (Intel Xeon), summing to 57 min.", "BoltzTraP2, band interpolation and Boltzmann transport, 3 runs (22 atoms, 6 bands): from 21 s (1,302 irreducible k-points) to 61 s (2,590 irreducible k-points) on 4 vCPUs (AMD EPYC), summing to 2.3 min.", "Together these used 20 vCPU-hours."]}}